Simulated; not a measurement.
{"material": "amorphous La₅₈Ge₂₄Hf₁₈ oxide", "family": "optical oxide films and glasses", "design": {"base": "La", "second": "Hf", "second_percent": 18, "third": "Ge", "third_percent": 24, "fourth": null, "fourth_percent": 0}, "nominal_atomic_percent": {"Ge": 8.86, "Hf": 6.64, "La": 21.4, "O": 63.1}, "method": "One cell of this glass, which learned potentials quenched from the melt and DFT then relaxed. One cell's values scatter about the glass's. Springs kept the hot anions from pairing. So fast a quench leaves more disorder than a real glass has, and the composition may really crystallise or unmix. VASP then calculated the cells in r²SCAN+rVV10 at one k-point, without spin. A cell counts as relaxed if no force is over 0.15 eV/Å. A learned potential proposes how the ions follow a strain or a field, and directions in which it slides are pinned. That can leave one cell's modulus a fifth too high. The moduli are Voigt's averages, an upper bound. Neighbours are counted within 1.32 times the cation's usual distance to its three nearest anions, and their means are over the cations. The mean bond length averages each kind of bond's median. The formation energy is from the elements' crystals and molecules, whose runs had their own cutoff and k-meshes, with no correction. The electrons' responses are plain r²SCAN's. The spectrum is of independent electrons on a finer mesh, with the empty bands raised by HSE06's shift. Tauc's line is fitted where α is 30,000 to 200,000 per cm, and no gap is given where it ends well below the cells' lowest transitions. The index is at 633 nm, from ε∞ in a finite field, with that spectrum's dispersion.", "check_against_measurements": {"summary": "Against measurements on dense films and bulk glasses of oxides and oxynitrides, this method's mean error, and its root-mean-square error in a change, were: density 1% low and 5% (45 cases); Young's modulus 18% low and 21% (29 cases); index 1% high and 3% (34 cases); dielectric constant κ 3% low and 37% (76 cases); Tauc gap 13% low and 23% (31 cases, and 1 with no value). Over amorphous materials of all sorts, they were 1% high and 2% for 50 bond lengths, and 1% high and 13% for 53 coordination numbers. No formation energy or thermal conductivity was compared.", "properties": {"density": {"bar": "met", "least_change_taken_as_resolved": "12%"}, "Young's modulus": {"bar": "missed, with an error in a change of 21% (23% among films), against a bar of 11% and 64% for predicting no change", "least_change_taken_as_resolved": "26%"}, "refractive index": {"bar": "missed, with an error in a change of 4.1% among films, against a bar of 3.5% and 19% for predicting no change", "least_change_taken_as_resolved": "7%"}, "dielectric constant κ": {"bar": "missed, with an error in a change of 37% (45% among films), against a bar of 15% and 90% for predicting no change", "least_change_taken_as_resolved": "57%"}, "Tauc gap": {"bar": "missed, with an error in a change of 23%, against a bar of 9% and 39% for predicting no change", "least_change_taken_as_resolved": "26%"}, "mean bond length": {"bar": "missed, with an error in a change of 2.7% among films, against a bar of 2% and 22% for predicting no change", "least_change_taken_as_resolved": "4%"}, "mean coordination number": {"bar": "missed, with an error in a change of 13% (15% among films), against a bar of 10% and 69% for predicting no change", "least_change_taken_as_resolved": "17%"}}}, "known_limit": "In the comparison with measurements, five of nine films with much La or Zr had a calculated κ of 1.6 to 1.8 times the measured one, though two of LaLuO₃ had a third too little. So a rise in κ that comes from adding either may not be real.", "atoms_in_the_cell": {"Ge": 9, "Hf": 7, "La": 22, "O": 65}, "density_g_per_cm3": 6.541, "youngs_modulus_gpa": 89.624, "mean_coordination": 6.395, "mean_bond_length_angstrom": 2.329, "formation_energy_ev_per_atom": -3.304, "static_dielectric_constant": 20.795, "refractive_index": 2.007, "tauc_gap_ev": 5.305, "bulk_modulus_gpa": 62.653, "shear_modulus_gpa": 35.52, "electronic_dielectric_constant": 3.917, "hse06_gap_between_levels_at_gamma_ev": 4.867, "failures": [], "structure_from_the_learned_potential": {"cubic_cell_side_angstrom": 11.528, "positions_angstrom": {"Ge": [[10.971, 11.322, 5.094], [9.548, 6.462, 2.101], [4.291, 3.189, 3.184], [5.108, 8.274, 4.325], [3.412, 10.738, 9.822], [2.691, 7.809, 5.733], [1.675, 4.472, 7.366], [11.516, 3.376, 2.162], [7.005, 0.13, 1.88]], "Hf": [[9.061, 3.427, 0.171], [2.396, 0.642, 1.508], [8.033, 8.95, 0.093], [7.808, 6.039, 5.37], [4.233, 1.987, 8.222], [10.248, 6.207, 10.128], [4.114, 5.006, 9.936]], "La": [[0.893, 2.732, 10.251], [4.735, 4.819, 6.015], [0.085, 9.207, 11.409], [4.373, 9.072, 0.903], [11.225, 6.053, 5.017], [7.569, 4.347, 8.596], [0.877, 10.878, 7.896], [1.479, 9.438, 3.27], [1.896, 7.296, 8.988], [7.81, 3.19, 3.66], [6.159, 7.65, 8.839], [9.207, 0.384, 10.022], [5.705, 2.33, 11.443], [6.166, 5.848, 1.375], [10.185, 0.508, 1.982], [8.255, 9.257, 4.038], [9.877, 2.345, 6.991], [1.784, 6.131, 1.42], [4.57, 0.138, 4.386], [6.474, 11.078, 7.886], [9.44, 8.6, 7.934], [1.504, 2.508, 4.78]], "O": [[1.562, 7.368, 4.435], [2.79, 3.15, 6.953], [10.631, 10.28, 3.724], [6.326, 7.772, 11.397], [10.315, 10.544, 6.498], [7.783, 2.759, 10.339], [8.405, 6.526, 9.085], [11.106, 6.941, 8.429], [1.726, 4.781, 9.079], [2.736, 0.549, 8.869], [1.205, 0.003, 5.269], [3.486, 6.222, 11.349], [5.973, 4.917, 10.541], [5.97, 9.875, 4.311], [7.363, 3.785, 1.394], [9.122, 5.526, 3.562], [3.708, 3.075, 9.909], [4.749, 7.607, 2.712], [6.666, 5.953, 6.983], [9.634, 7.955, 10.942], [8.002, 0.197, 3.341], [8.344, 7.753, 1.99], [9.361, 7.427, 5.608], [4.585, 3.968, 1.664], [7.766, 9.898, 9.862], [3.474, 9.229, 4.798], [6.748, 9.978, 1.447], [10.432, 1.874, 11.418], [9.375, 5.508, 0.605], [4.364, 7.157, 5.619], [11.328, 1.405, 8.512], [6.785, 7.575, 4.517], [0.444, 4.212, 0.73], [10.433, 1.464, 4.861], [7.931, 1.033, 0.696], [0.231, 3.982, 6.495], [8.288, 1.061, 7.94], [3.174, 1.759, 3.15], [7.237, 8.97, 7.289], [0.693, 1.804, 2.549], [2.278, 2.042, 0.239], [8.658, 4.204, 6.021], [4.158, 6.327, 8.482], [9.957, 4.209, 9.898], [2.094, 5.987, 6.579], [5.455, 3.56, 7.855], [9.55, 10.316, 0.59], [5.479, 1.015, 9.442], [11.141, 7.081, 2.479], [0.548, 6.813, 10.966], [2.078, 8.384, 1.322], [1.987, 9.634, 9.811], [1.906, 8.678, 7.025], [4.734, 0.705, 6.704], [10.769, 10.137, 9.324], [9.789, 3.008, 2.188], [0.793, 10.976, 1.39], [0.43, 4.315, 3.573], [4.707, 9.696, 9.265], [3.356, 10.633, 2.562], [5.504, 2.51, 4.28], [3.248, 4.179, 4.2], [6.487, 4.972, 4.21], [3.595, 11.165, 11.51], [5.491, 0.966, 1.977]]}}, "structure_relaxed_by_dft": {"cubic_cell_side_angstrom": 11.505, "positions_angstrom": {"Ge": [[10.928, 11.326, 5.088], [9.531, 6.446, 2.095], [4.276, 3.16, 3.161], [5.1, 8.256, 4.346], [3.46, 10.764, 9.799], [2.67, 7.756, 5.703], [1.687, 4.476, 7.367], [11.502, 3.389, 2.14], [6.98, 0.152, 1.884]], "Hf": [[9.026, 3.403, 0.162], [2.417, 0.627, 1.503], [8.016, 8.941, 0.089], [7.796, 6.034, 5.361], [4.231, 1.981, 8.173], [10.235, 6.181, 10.101], [4.035, 5.066, 10.057]], "La": [[0.909, 2.703, 10.23], [4.75, 4.766, 5.966], [0.088, 9.173, 11.404], [4.328, 8.995, 0.887], [11.192, 6.036, 5.054], [7.541, 4.316, 8.567], [0.896, 10.857, 7.878], [1.455, 9.434, 3.295], [1.843, 7.328, 8.92], [7.789, 3.171, 3.643], [6.143, 7.615, 8.837], [9.215, 0.373, 9.965], [5.66, 2.313, 11.396], [6.103, 5.849, 1.385], [10.168, 0.517, 1.972], [8.228, 9.238, 3.993], [9.85, 2.342, 6.967], [1.761, 6.135, 1.56], [4.55, 0.126, 4.39], [6.449, 11.033, 7.837], [9.417, 8.576, 7.914], [1.493, 2.527, 4.757]], "O": [[1.572, 7.296, 4.366], [2.796, 3.145, 6.943], [10.592, 10.269, 3.723], [6.306, 7.78, 11.357], [10.273, 10.571, 6.508], [7.738, 2.735, 10.308], [8.403, 6.517, 9.053], [11.081, 6.889, 8.371], [1.728, 4.78, 9.087], [2.7, 0.587, 8.873], [1.19, 0.04, 5.268], [3.61, 6.236, 0.091], [5.941, 4.94, 10.465], [5.969, 9.86, 4.391], [7.35, 3.805, 1.393], [9.12, 5.511, 3.563], [3.767, 3.119, 9.845], [4.739, 7.596, 2.725], [6.633, 5.925, 6.968], [9.605, 7.916, 10.93], [7.967, 0.251, 3.362], [8.299, 7.715, 1.968], [9.349, 7.43, 5.578], [4.569, 3.918, 1.629], [7.779, 9.863, 9.81], [3.447, 9.186, 4.784], [6.741, 9.963, 1.476], [10.426, 1.866, 11.394], [9.41, 5.472, 0.607], [4.367, 7.139, 5.649], [11.278, 1.396, 8.512], [6.778, 7.553, 4.492], [0.513, 4.213, 0.713], [10.4, 1.495, 4.821], [7.927, 1.047, 0.698], [0.242, 3.975, 6.494], [8.252, 1.071, 7.913], [3.16, 1.738, 3.148], [7.217, 8.937, 7.251], [0.712, 1.816, 2.518], [2.35, 2.013, 0.201], [8.662, 4.21, 6.006], [4.091, 6.355, 8.586], [9.921, 4.18, 9.874], [2.099, 5.99, 6.568], [5.556, 3.402, 7.674], [9.519, 10.297, 0.589], [5.389, 0.932, 9.436], [11.107, 7.124, 2.452], [0.567, 6.803, 10.916], [2.048, 8.376, 1.35], [2.031, 9.629, 9.813], [1.816, 8.667, 6.946], [4.671, 0.645, 6.686], [10.784, 10.083, 9.296], [9.777, 3.012, 2.173], [0.792, 10.954, 1.391], [0.443, 4.352, 3.542], [4.707, 9.671, 9.201], [3.346, 10.6, 2.571], [5.48, 2.515, 4.294], [3.228, 4.185, 4.153], [6.474, 4.972, 4.195], [3.651, 11.137, 0.001], [5.464, 0.998, 1.973]]}}, "run_times": ["melt and quench on the learned potential PET-MAD-S 1.6 (with VASP's single points, to correct its pressure), 6 runs (100 to 103 atoms): 6,659 to 15,418 s each on 4 vCPUs (AMD EPYC).", "r²SCAN+rVV10 relaxation in VASP, 6 runs (100 to 103 atoms): 1,189 to 11,171 s each on 16 vCPUs (AMD EPYC, Intel Xeon).", "r²SCAN response to a field in VASP, 4 runs (100 to 103 atoms): 2,263 to 6,027 s each on 16 vCPUs (AMD EPYC, Intel Xeon).", "r²SCAN+rVV10 force constants in VASP, 4 runs (100 to 103 atoms): 2,399 to 4,373 s each on 16 vCPUs (AMD EPYC, Intel Xeon).", "r²SCAN+rVV10 elastic constants in VASP, 6 runs (100 to 103 atoms): 5,272 to 9,295 s each on 16 vCPUs (AMD EPYC, Intel Xeon).", "HSE06 levels in VASP, 4 runs (100 to 103 atoms): 395 to 722 s each on 16 vCPUs (AMD EPYC, Intel Xeon).", "r²SCAN optical spectrum in VASP, 4 runs (100 to 103 atoms): 869 to 2,127 s each on 16 vCPUs (AMD EPYC, Intel Xeon)."]}